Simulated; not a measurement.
{"material": "amorphous In₈₀Si₂₀ oxide", "nominal_atomic_percent": {"In": 30.77, "O": 61.54, "Si": 7.69}, "how_its_cells_were_made": "The learned potential PET-MAD-S 1.6 cooled 6 melts of about 98 atoms (starting temperature 3200 to 3900 K) at 71 to 87 K/ps, with its pressure corrected to DFT's, to 45% of their starting temperature, and then to 300 K in a few ps. VASP, in r²SCAN+rVV10 without spin, then relaxed each glass's atoms and volume at 0 K. Springs kept the hot anions from pairing. So fast a quench leaves more disorder than a real glass has, and the composition may really crystallise or unmix.", "cell": "Number 6 of 6. One cell's values scatter about the glass's.", "atoms_in_the_cell": {"In": 30, "O": 59, "Si": 7}, "structure": {"method": "A learned potential's quench, last relaxed in r²SCAN+rVV10 by our DFT code.", "cubic_cell_side_angstrom": 10.958, "positions_angstrom": {"In": [[0.66, 3.79, 9.56], [3.86, 4.1, 10.61], [3.42, 7.53, 8.55], [4.28, 2.45, 4.99], [3.06, 4.52, 7.5], [2.24, 2.0, 2.13], [10.78, 10.69, 1.45], [0.68, 3.97, 5.1], [0.23, 7.3, 4.0], [10.68, 0.0, 5.73], [1.33, 6.44, 0.17], [4.66, 8.52, 0.27], [5.8, 2.28, 7.82], [7.66, 10.44, 8.05], [7.09, 7.0, 8.93], [10.35, 8.67, 8.76], [10.5, 4.38, 2.2], [8.42, 9.34, 4.68], [5.47, 5.78, 5.85], [1.92, 1.7, 7.21], [7.66, 9.75, 1.13], [8.13, 2.32, 4.62], [3.92, 10.61, 8.39], [9.38, 2.72, 7.65], [5.36, 1.34, 10.94], [2.56, 10.33, 4.21], [8.72, 5.87, 5.73], [6.47, 7.38, 3.1], [9.3, 7.18, 0.96], [5.62, 0.23, 3.19]], "O": [[5.61, 10.35, 0.86], [3.31, 9.23, 9.8], [10.92, 2.23, 6.28], [7.01, 9.65, 3.17], [9.11, 5.07, 0.79], [8.48, 3.78, 6.02], [1.13, 0.23, 2.91], [2.78, 5.71, 9.69], [10.55, 7.2, 10.24], [5.51, 7.7, 5.04], [8.99, 0.45, 4.67], [0.83, 4.93, 7.68], [10.15, 5.17, 4.24], [1.74, 10.92, 6.0], [0.87, 3.17, 3.18], [2.65, 7.71, 1.06], [5.23, 7.35, 9.65], [3.81, 3.55, 3.28], [6.52, 1.71, 1.76], [7.25, 5.23, 9.89], [0.93, 1.27, 0.38], [5.4, 3.03, 9.68], [2.47, 3.28, 5.86], [3.18, 6.05, 3.17], [2.52, 3.08, 8.85], [10.86, 10.23, 10.18], [5.84, 0.29, 9.06], [4.68, 5.13, 1.23], [3.78, 6.28, 6.94], [0.1, 6.53, 2.06], [5.07, 3.82, 6.53], [7.72, 1.53, 7.55], [1.03, 4.37, 0.52], [2.15, 8.37, 3.6], [7.12, 6.29, 6.99], [1.95, 0.37, 8.84], [4.62, 10.1, 4.81], [1.28, 7.67, 7.98], [9.57, 9.07, 1.77], [9.96, 6.87, 7.13], [9.53, 4.14, 9.22], [8.8, 0.61, 1.12], [8.28, 7.25, 4.19], [10.47, 9.03, 4.81], [6.89, 9.61, 6.24], [4.48, 8.99, 7.19], [4.63, 8.21, 2.41], [1.15, 6.26, 5.59], [8.79, 2.86, 2.63], [8.07, 2.85, 0.01], [6.19, 1.69, 4.63], [7.24, 7.65, 1.11], [3.59, 2.23, 0.6], [8.14, 8.79, 9.32], [5.7, 5.41, 3.7], [3.66, 0.99, 3.4], [9.69, 10.18, 7.44], [4.09, 1.27, 7.0], [10.84, 1.83, 9.02]], "Si": [[8.44, 4.36, 10.43], [3.14, 7.57, 2.61], [5.36, 9.1, 5.84], [0.7, 0.65, 9.84], [8.07, 2.05, 1.42], [0.58, 6.47, 7.11], [4.37, 4.96, 2.79]]}}, "density": {"method": "The volume that VASP's r²SCAN+rVV10 gave after the learned potential's quench.", "known_error": "It was 4% from the measured density (root mean square) in 45 oxide glasses and dense films.", "g_per_cm3": 5.79}, "thermal_conductivity": {"method": "Calculated by the harmonic theory of Allen and Feldman, in r²SCAN+rVV10 without spin, by our plane-wave PAW DFT code. That relaxed the cell's atoms again at its volume, to 0.003 eV/Å, and found its force constants by perturbation theory, at 500 eV and Γ. They were interpolated to 4×4×4 wavevectors, with the long-ranged forces of the Born charges. A mode's diffusivity sums its couplings to the others by the heat flux, and we gave that sum's delta function a Gaussian's standard deviation of 1.1 meV, which is four spacings of the lower half of the modes. The modes have Bose–Einstein statistics, and the structure is frozen at every temperature. Anharmonicity, the long free paths of sound waves, any electrons' heat and a film's interfaces are left out.", "known_error": "It usually reads low, and it failed its check on films. For about 55 bulk oxide glasses at room temperature, it gave a median 0.8 of the measured value, and 0.65 to 1.1 for eight in ten. About a quarter of those were measured as diffusivities, which we multiplied by our own heat capacities. For 19 oxide and nitride films the median was 0.8 too, but that range was 0.5 to 1.6, and it predicted the changes between one laboratory's films no better than assuming none. In–Zn and In–Ga–Zn oxides read 0.45 to 0.75, and no oxide of Hf or Zr could be checked. Other temperatures are nearly unchecked, and the cold values can be much lower still, as Si₃N₄'s was at 100 K.", "at_300_k_w_per_m_k": 0.646, "along_x_y_and_z_at_300_k_w_per_m_k": [0.637, 0.673, 0.628], "by_temperature_w_per_m_k": {"100 K": 0.394, "150 K": 0.497, "200 K": 0.566, "250 K": 0.613, "300 K": 0.646, "400 K": 0.686, "500 K": 0.708, "600 K": 0.721}}, "dielectric_response": {"method": "Perturbation theory in r²SCAN+rVV10 by our DFT code, on a shifted 2×2×2 mesh, with the ions' part from the harmonic modes at Γ. One soft mode can dominate that part in a cell.", "known_error": "These weren't themselves checked against measurements. In 356 oxide cells both constants were a median 2% above those of a method in VASP, whose static constant erred by about 25% against measured oxides. That one was 1.6 to 1.8 times too high for five of nine films with much La or Zr, and only 0.4 to 0.6 of the four highest measured constants, those of Nb₂O₅, SrTa₂O₆, LaLuO₃ and a bismuth borate.", "electronic_dielectric_constant": 3.83, "static_dielectric_constant": 10.9, "mean_born_charges_e": {"In": 3.18, "O": -2.0, "Si": 3.22}}, "run_times": ["r²SCAN+rVV10 relaxation, perturbation theory with a field and Allen–Feldman sums in our DFT code (96 atoms): 547 s on 16 vCPUs (AMD EPYC)."]}